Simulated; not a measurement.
{"formula": "Tl6TeS2", "space_group": "P31m", "property": "orbital make-up of the electronic states", "method": {"name": "r²SCAN+rVV10, with Löwdin's projections of the states", "program": "our DFT code", "known_error": "In our tests on 61 crystals, our DFT code and VASP agreed within 0.05 eV on a centre and 1 point on a share nine times in ten, but another choice of orbitals often changes a share by 10 to 60% of itself, and typically moves a centre by 0.1 eV, or by 0.3 for an early metal's d and 0.7 for a metal's p."}, "notes": ["Our DFT code projects the states on free atoms' orbitals, made orthogonal by Löwdin's method, and our own script averages over energy, so counts and shares are approximate.", "A shell's centre is the mean energy of the middle 80% of its filled states, over all its element's atoms, and its marks are the means around their 10% and 90% points. Its count includes its share of the bonds, so a formally empty shell has one too.", "Energies are from the valence-band top, and states are counted down to −17 eV. A shell may have gaps between its marks, so its centre is a mean and needn't be a level. Weight in a distant band can pull a mark far out, and the centre too.", "The shares of the highest filled and the lowest empty state are means over any states that are degenerate with them. Those within 0.3 eV can differ, since a flatter band nearby can outweigh that state.", "The rest of the states lies in shells that aren't named, such as most elements' outer s, or in no orbital, as between the atoms.", "These states are calculated without spin–orbit coupling, which would split Te 5p and Tl 6p.", "The remaining notes are on the crystal's structure and ground state.", "Without spin–orbit coupling, a narrow gap in r²SCAN+rVV10 of a compound of Sb, Te, Hg or Tl can be too wide as well as too narrow.", "With spin–orbit coupling a gap in r²SCAN+rVV10 is usually too narrow, so it needn't be nearer the real one than the gap without."], "caution": "The crystal's structure or ground state is in some doubt; see the notes after the results.", "structure": {"cell": {"a": 7.201, "c": 6.153}, "sites": [["Tl", "3c", 0.2858, 0, 0], ["Tl", "3c", 0.5718, 0, 0.4592], ["Te", "1a", 0, 0, 0.5743], ["S", "2b", "1/3", "2/3", 0.782]], "relaxed_in": "r²SCAN+rVV10", "starting_structure": "a calculated one, made by putting other elements into a structure from the Materials Project or the Crystallography Open Database and relaxing it with the learned potential PET-OMat"}, "values": {"filled_shells": {"Tl 6s": {"electrons_per_atom": 1.7, "centre_eV": -4.83, "lower_mark_eV": -6.9, "upper_mark_eV": -1.0}, "Tl 6p": {"electrons_per_atom": 1.2, "centre_eV": null, "lower_mark_eV": null, "upper_mark_eV": -0.9}, "Te 5s": {"electrons_per_atom": 1.7, "centre_eV": -10.27, "lower_mark_eV": -11.6, "upper_mark_eV": -6.9}, "Te 5p": {"electrons_per_atom": 4.3, "centre_eV": -1.56, "lower_mark_eV": -5.0, "upper_mark_eV": -0.3}, "S 3p": {"electrons_per_atom": 4.6, "centre_eV": -2.31, "lower_mark_eV": -5.8, "upper_mark_eV": -0.8}}, "shares_within_0.3_eV_of_the_valence_band_top_percent": {"Te 5p": 45, "Tl 6s": 21, "S 3p": 20, "Tl 6p": 12, "the rest": 2}, "shares_within_0.3_eV_of_the_conduction_band_bottom_percent": {"Tl 6p": 72, "Tl 6s": 9, "S 3p": 5, "Te 5p": 2, "Te 5s": 2, "the rest": 10}, "shares_of_the_highest_filled_state_percent": {"Te 5p": 51, "Tl 6s": 24, "S 3p": 13, "Tl 6p": 10, "Te 5s": 1, "the rest": 1}, "shares_of_the_lowest_empty_state_percent": {"Tl 6p": 76, "S 3p": 7, "Tl 6s": 3, "the rest": 14}}, "ground_state": {"method": "r²SCAN+rVV10", "program": "our DFT code", "energy_above_hull_meV_per_atom": 7, "magnetic_order": "none"}, "notes_on_the_results": {"notes": ["Part of Tl 6p lies far down, among the s bands, which pull its lower mark down to −11.4 eV, and can pull its centre too, which comes out at −3.76 eV, so neither is given as a value.", "The remaining notes are on the crystal's structure and ground state.", "The crystal's relaxation moved far from the starting structure."]}, "run_times": {"this_property": ["Our DFT code, r²SCAN+rVV10 single point with density of states (9 atoms, 4×4×4 k-mesh, 9×9×9 k-mesh for the density of states): 18 s on 16 vCPUs (AMD EPYC)."]}}